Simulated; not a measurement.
{"formula": "Rb2Mg(CO3)2", "space_group": "R-3m", "property": "Bader charges", "method": {"name": "r²SCAN, with Bader's analysis of the density", "program": "our DFT code", "known_error": "In our tests on over 100 crystals, our DFT code's and VASP's mean charges of an element differed by 0.01 e in the median, and by about 0.3 e at most, in perchlorates, where our DFT code's match a calculation with all the electrons."}, "notes": ["A Bader charge is not an oxidation state: in a salt it's usually smaller, and in an alloy it also counts how the atoms share the space.", "Our own script averages the atoms' charges, and gives any maximum of the density on a bond between two like atoms of a non-metal or metalloid to those atoms.", "The remaining notes are on the crystal's structure and ground state.", "The gap in r²SCAN is typically 20 to 30% too narrow, by our tests."], "values": {"mean_charges_e": {"Rb": 0.87, "Mg": 1.8, "C": 2.35, "O": -1.37}, "mean_basin_volumes_Å3": {"Rb": 22.0, "Mg": 4.8, "C": 3.3, "O": 14.8}}, "structure": {"cell": {"a": 5.227, "c": 18.294}, "sites": [["Rb", "6c", 0, 0, 0.2095], ["Mg", "3a", 0, 0, 0], ["C", "6c", 0, 0, 0.3982], ["O", "18h", 0.1425, 0.8575, 0.6003]], "relaxed_in": "r²SCAN", "starting_structure": "a calculated one, made by putting other elements into a structure from the Materials Project or the Crystallography Open Database and relaxing it with the learned potential PET-OMat"}, "ground_state": {"method": "r²SCAN", "program": "our DFT code", "energy_above_hull_meV_per_atom": 11, "magnetic_order": "none"}, "run_times": {"this_property": ["Our DFT code, r²SCAN single point with Bader charges (11 atoms, 245 k-points): 20 s on 4 vCPUs (Intel Xeon)."]}}